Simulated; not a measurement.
{"formula": "LiBiOS", "space_group": "Pca2_1", "property": "refractive index and optical absorption", "method": {"name": "r²SCAN+rVV10 by independent particles, moved to HSE06's gap, without excitons, local fields, phonons or spin–orbit coupling", "program": "dft", "known_error": "In our test on PbTe, whose gap spin–orbit coupling nearly closes, this method falsely made it a solar cell of 28% efficiency."}, "notes": ["Local fields would lower the index and the absorption most for light polarised perpendicular to its layers. In our tests on four layered semiconductors, that index less the one within the layers was 0.2 to 0.6 too high, so a large birefringence may be half the real one, and a small one many times too small or of the wrong sign. If p, d or f levels of Bi form a band edge, spin–orbit coupling mixes them, which can shrink the spread between polarisations.", "The onsets share the error of HSE06's gap. In our tests on 56 compounds of Tl, Pb or Bi, HSE06 without spin–orbit coupling missed the measured gap by 0.5 eV on average, and was usually too wide.", "Coordinates of k are in the reciprocal axes of the conventional cell.", "The remaining notes are on the crystal's structure and ground state.", "The ground state's two gaps alone don't show whether spin–orbit coupling has inverted the bands.", "Without spin–orbit coupling, the gap in r²SCAN+rVV10 of a compound of Pb, Bi or Po can be far wider than the real one, as it is in PbTe and Bi₂Te₃.", "With spin–orbit coupling a gap in r²SCAN+rVV10 is usually too narrow, unless the bands are inverted, so it needn't be nearer the real one than the gap without."], "caution": "Some of these results are doubtful; see the notes after them.", "structure": {"cell": {"a": 5.662, "b": 9.32, "c": 5.615}, "sites": [["Li", "4a", 0.1592, 0.0306, 0], ["Bi", "4a", 0.0105, 0.3025, 0.3362], ["O", "4a", 0.0535, 0.0855, 0.3229], ["S", "4a", 0.0084, 0.6754, 0.3448]], "relaxed_in": "r²SCAN+rVV10", "starting_structure": "a calculated one from the Open Quantum Materials Database"}, "values": {"refractive_index_at_long_wavelengths": 3.29, "electronic_permittivity": 11.3, "refractive_index_at_589_nm": 4.41, "refractive_index_at_589_nm_by_polarisation": {"along a": 5.3, "along b": 2.45, "along c": 5.49}, "birefringence_at_long_wavelengths": 1.467, "birefringence_at_589_nm": 3.033, "abbe_number": null, "onset_of_direct_absorption_at_1_per_μm_eV": 1.41, "onset_above_band_gap_eV": 0.02, "onset_of_direct_absorption_at_10_per_μm_eV": 1.94, "direct_absorption_at_589_nm_per_μm": 24, "efficiency_of_an_ideal_solar_cell_0.5_μm_thick_by_direct_absorption_percent": 32.5}, "ground_state": {"method": "r²SCAN+rVV10", "program": "dft", "energy_above_hull_meV_per_atom": 55, "magnetic_order": "none"}, "notes_on_the_results": {"notes": ["Spin–orbit coupling takes much of HSE06's gap, so this spectrum, which lacks it, may be far from the real one.", "Every transition is moved up by 0.23 eV, which makes the least direct gap 1.41 eV, as in HSE06. The band gap in HSE06 is 1.39 eV, and without phonons nothing is absorbed between the two.", "The transition across r²SCAN+rVV10's least direct gap, at a point near k = (0.48, 0.5, 0.48), is allowed: its Kane energy 2|p|²/m is 2.20 eV, as a mean over polarisations (4.4 along a, 0.00 along b and 2.2 along c). Another strong transition lies only 0.09 eV higher, and isn't counted.", "Some polarisation reaches 1 per μm at 1.41 eV, and at 2.69 eV all of them do, a spread of 1.28 eV. By axis, it is first reached at 1.41 eV along a, 2.69 eV along b and 1.41 eV along c.", "Up to 8 eV, the mean ε₂, smoothed by 0.1 eV, has peaks of 21 at 2.8 eV, 7.3 at 5.4 eV and 4.0 at 7.9 eV.", "Light of 589 nm lies above the direct gap, so the index there is the real part of a complex one, which we haven't tested and which can change fast with the wavelength. The mean index rises by 0.0715 from 656 to 486 nm, for an Abbe number of 47.5, which doesn't count, since the crystal absorbs at or near those wavelengths.", "The mean indices, the absorption, its onsets and the efficiency are from n and k averaged over the three principal polarisations, whose permittivities are the eigenvalues of the complex tensor. The electronic permittivity is the mean of those eigenvalues in the static limit, and so needn't be the mean index squared. At 589 nm the three polarisations have indices of 2.45, 5.30 and 5.49, and coefficients 4πk/λ of 0.32, 36 and 36 per μm. Where the polarisations differ much, a real film or powder can be far from their mean, depending on its grains' size and orientation.", "Sunlight (AM1.5G) offers 33.4 mA/cm² above the band gap of 1.39 eV, of which a film 500 nm thick on a mirror, with no reflection at its front, absorbs 32.4. With only the radiative loss of a perfect absorber with that gap, a film's efficiency would be 32.5%.", "Spin–orbit coupling, which is left out, narrows the least direct gap by 0.60 eV, and may move the onsets by as much. A solar cell's efficiency could be far from this one."]}, "run_times": {"this_property": ["HSE06 single point with band energies (16 atoms, 75 k-points, bands at 4 k-points): 52 s on 16 vCPUs (Intel Xeon).", "r²SCAN+rVV10 single point with independent-particle optics (16 atoms, 75 k-points, 119 bands, k·p interpolation between the k-points): 1.9 min on 4 vCPUs (Intel Xeon).", "r²SCAN+rVV10 single point with independent-particle optics (16 atoms, 75 k-points, 1 k-point for the optics, 23 empty bands): 63 s on 4 vCPUs (Intel Xeon).", "Together these used 26 vCPU-minutes."]}}